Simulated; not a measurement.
{"formula": "La3Ga4Al2", "space_group": "C2/m", "property": "relaxed structure and formation energy", "method": {"name": "r²SCAN", "program": "dft", "known_error": "On alloys and other crystals with few anions or none in our tests, it missed measured formation enthalpies by 0.05 eV per atom and volumes by 1.5% on average. Its competing phases and elements may have used any of our builds. Put on one zero, their energies agreed within 0.13 meV per atom in nine of ten, but about one magnetic run in fifty ended in another state."}, "notes": ["A learned potential took the relaxation's first steps, and DFT finished it. No distortion of lower symmetry was looked for, except any that an order of spins or orbitals brings, so the crystal may be unstable against one.", "The hull is built from a list of measured and predicted phases of these elements, in the same method. Most of those were relaxed by a learned potential and then loosely by DFT, which in a few left the potential's cell as it was.", "The states at the Fermi level are averaged over about 0.1 eV.", "A label such as La1 counts that element's sites, in the structure's order.", "The formation energy is relative to double hcp La, α-Ga and fcc Al.", "Our list of phases has no other structure of this formula, so none was compared."], "values": {"formation_energy_eV_per_atom": -0.732, "energy_above_hull_meV_per_atom": 2, "cohesive_energy_eV_per_atom": 4.1, "band_gap_eV": 0.0, "states_at_fermi_level_per_eV_per_atom": 0.47, "unenhanced_sommerfeld_coefficient_mJ_per_K2_per_mol_of_atoms": 1.12, "density_g_per_cm3": 5.66, "volume_Å3_per_atom": 24.44, "magnetic_order": "none", "dimensions_of_bonding": 3, "is_polar": false, "nearest_neighbours_Å": {"Ga–Ga": 2.5, "Ga–Al": 2.51, "La–Ga": 3.32}, "neighbours": {"La1": "8 Ga (4 at 3.34 and 4 at 3.40 Å) and 4 Al at 3.37 Å", "La2": "8 Ga at 3.32 to 3.39 Å and 4 Al (1 at 3.35 and 3 at 3.38 Å)", "Ga1": "1 Ga at 2.50 Å, 2 Al at 2.51 Å and 6 La at 3.34 to 3.40 Å", "Ga2": "2 Ga at 2.50 Å, 1 Al at 2.51 Å and 6 La at 3.32 to 3.40 Å", "Al": "3 Ga at 2.51 Å and 6 La (1 at 3.35, 2 at 3.37 and 3 at 3.38 Å)"}, "lowest_mixture_of_other_formulas": [{"formula": "LaGaAl", "space_group": "P-6m2", "share_of_atoms": 0.667, "formation_energy_eV_per_atom": -0.691, "structure_is_by_analogy": true}, {"formula": "LaGa2", "space_group": "P6/mmm", "share_of_atoms": 0.333, "formation_energy_eV_per_atom": -0.819, "structure_is_from": "the Materials Project"}], "energy_above_that_mixture_meV_per_atom": 2}, "structure": {"cell": {"a": 11.728, "b": 4.335, "c": 8.761, "beta": 98.96}, "sites": [["La", "2a", 0, 0, 0], ["La", "4i", 0.3347, 0, 0.332], ["Ga", "4i", 0.0581, 0, 0.3922], ["Ga", "4i", 0.2809, 0, 0.9481], ["Al", "4i", 0.389, 0, 0.7222]], "relaxed_in": "r²SCAN", "before_relaxation": {"source": "a calculated one from the Alexandria database", "space_group": "C2/m", "cell": {"a": 11.668, "b": 4.367, "c": 8.777, "beta": 99.87}, "sites": [["La", "2a", 0, 0, 0], ["La", "4i", 0.3348, 0, 0.332], ["Ga", "4i", 0.0587, 0, 0.3922], ["Ga", "4i", 0.2819, 0, 0.9486], ["Al", "4i", 0.3886, 0, 0.7218]]}}, "notes_on_the_results": {"notes": ["The relaxed crystal is itself among the listed phases, one from Alexandria.", "No lower state came from starting with parallel or opposed spins."]}, "run_times": {"relaxation_and_ground_state": ["The learned potential PET-MAD, first guess at the structure, which DFT may not use (9 atoms): 18 s on 4 vCPUs (AMD EPYC).", "r²SCAN single point, 4 runs (9 atoms): from 8 s (160 k-points, light settings) to 16 s (48 k-points, spin-polarised) on 4 vCPUs (AMD EPYC), summing to 45 s.", "r²SCAN single point, 9 runs: from 7 s (9 atoms, 162 k-points, spin-polarised, light settings) to 20 s (18 atoms, 96 k-points, spin-polarised, light settings) on 16 vCPUs (AMD EPYC), summing to 98 s.", "r²SCAN relaxation (9 atoms, 200 k-points, 6 steps): 13 s on 16 vCPUs (AMD EPYC).", "r²SCAN single point with band energies (9 atoms, 200 k-points, bands at 282 k-points): 19 s on 16 vCPUs (AMD EPYC).", "Together these used 39 vCPU-minutes."]}}